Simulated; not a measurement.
{"formula": "GaO", "space_group": "P4_12_12", "property": "point defect", "of": {"defect": "N on O's site"}, "method": {"name": "r²SCAN supercell at one k-point, searched from several starting structures in PBEsol, corrected for its size, and set against HSE06's band edges", "program": "VASP 6.6.1, with our DFT code for the band edges and the permittivity, and pydefect 0.10.1 for the correction", "known_error": "Twenty-four acceptors' levels were 0.26 eV from measured ones on average, and mostly too deep; formation energies were 0.5 eV off for Schottky and Frenkel pairs, nearly all in halides, and a like calculation of neutral oxygen vacancies was 0.8 eV off."}, "notes": ["Charges from +3 to −1 were calculated, in a supercell of 64 atoms whose images lie 10.7 Å apart. There, at one mean-value k-point, away from Γ, VASP relaxed 17 defect structures with PBEsol, and then, with r²SCAN, the best at each charge that the defect held. A relaxation stops, often at its first step in the second functional, once it is predicted to gain under 4 meV more in the first or 8 meV in the second, and that gain is counted. One that runs out of steps may have up to 50 meV left. The size correction (after Kumagai and Oba) uses a static permittivity of 6.7 to 7.2 by axis.", "Each charge's spin was chosen at a k-point that splits degenerate levels, and in PBEsol unless another came close there, so a higher one may be the true one. Only the nearest neighbours are listed, so longer bonds may be left out. HSE06 often makes so wide a gap too narrow, by a few tenths of an eV or, in the widest, by over 2 eV, so levels may lie further from one edge or both than is given, and one just inside the true gap may be missed. The edges' error also passes into the formation energies of charged states, and of those with a shallow or localised carrier.", "The remaining notes are on the crystal's structure and ground state.", "The crystal lies 61 meV per atom above another structure of this formula, one from our own calculations in space group Pbca.", "The gap in r²SCAN is typically 20 to 30% too narrow, by our tests."], "caution": "Some of these results are doubtful; see the notes after them.", "values": {"host_band_gap_eV": 4.86, "stable_charges": [0, -1], "further_charges_may_be_stable": true, "transition_levels": [{"charges": "0/-1", "above_valence_band_eV": 1.67, "below_conduction_band_eV": 3.19}], "formation_energy_with_fermi_level_at_valence_band_top_eV": {"0": 2.38, "-1": 4.06}, "formation_energy_with_fermi_level_in_mid_gap_eV": 1.63, "growth_for_these_energies": {"favours_the_defect": "most", "chemical_potentials_from_elements_at_0_K_eV": {"N": -1.31, "O": -3.48}, "in_equilibrium_with": ["the phases into which the crystal would decompose, in its place", "elemental Ga", "solid Ga₂O₃ from the Materials Project", "solid GaN from the Materials Project"]}, "unpaired_electrons": {"0": 1, "-1": 0}, "capture_of_a_carrier": {"charge_before": 0, "captures": "electron", "zero_phonon_line_eV": 3.19, "relaxation_energy_eV": 0.78, "mean_phonon_energy_meV": 47, "huang_rhys_factor": 16.4, "classical_barrier_to_nonradiative_capture_eV": 1.87, "emission_peak_if_radiative_eV": 2.41, "emission_width_at_300_K_eV": 0.53}}, "structure": {"cell": {"a": 5.351, "c": 8.961}, "sites": [["Ga", "8b", 0.0532, 0.1641, 0.1523], ["O", "8b", 0.0587, 0.7375, 0.4604]], "relaxed_in": "r²SCAN", "starting_structure": "a calculated one from the Alexandria database"}, "ground_state": {"method": "r²SCAN", "program": "our DFT code", "energy_above_hull_meV_per_atom": 61, "magnetic_order": "none"}, "notes_on_the_results": {"notes": ["Aligned by the mean electrostatic potential, HSE06's valence-band top lies 0.42 eV below r²SCAN's, and its conduction-band bottom 0.36 eV above r²SCAN's, whose gap is 4.08 eV with the supercell's settings. Unless it is said below, a deep level stays put while those edges move, so its depth changes by that edge's shift.", "At a charge of −1, it has 3 Ga at 1.82 to 1.88 Å, where O had 3 Ga at 1.86 to 1.92 Å, and lies 0.3 Å off the site. At a charge of 0, with one unpaired electron and 81% of the atoms' spin on one N, it has 3 Ga at 1.92 to 1.97 Å, where O had 3 Ga at 1.86 to 1.92 Å. At a charge of +1, with two unpaired electrons and 46% of the atoms' spin on one N, it has 3 Ga at 1.92 to 1.99 Å, where O had 3 Ga at 1.86 to 1.92 Å. At a charge of +2, with one unpaired electron and 45% of the atoms' spin on one N and one Ga, it has 3 Ga at 1.81 to 1.99 Å, where O had 3 Ga at 1.86 to 1.92 Å, and lies 0.4 Å off the site.", "At a charge of +3 it or the atoms near it can rearrange, but the best such structure that was found misses being stable by 0.38 eV where it comes nearest: it has 3 Ga at 1.77 to 2.05 Å, where O had 3 Ga at 1.86 to 1.92 Å, and lies 0.5 Å off the site.", "These energies put the crystal 31 meV per atom above its competing phases of other formulas, so it is taken as level with them, which narrows the chemical potentials' range or fixes them.", "At a charge of 0 the defect can capture an electron from the conduction-band bottom, which frees 3.19 eV. The atoms then move, by 2.7 amu^½ Å in mass-weighted distance, and give 0.78 eV to phonons, so the emission peaks at 2.41 eV. Of that relaxation, 0.24 eV is the correction for the cell's size, mostly for the ions' polarisation beyond it. The motion and its forces are only those within the cell. By the forces that set off that motion, the phonons' mean energy is 47 meV, and so the Huang–Rhys factor is 16. That makes the band 0.45 eV wide at half its height in the cold, and 0.53 eV at 300 K. The two states' parabolas cross 1.9 eV up, which is the classical barrier to capture without light. Any error in HSE06's gap passes into these energies. Stiff modes rule the phonons' mean energy, so the Huang–Rhys factor is a lower bound. The electron is taken from its band's edge, though by this method it first traps itself in this crystal, by 0.31 eV, which would lower the zero-phonon line by as much. In our tests in GaN, this method's emission peaks were 0.15 to 0.9 eV too low.", "At a charge of +3 at least one starting structure didn't settle, or rearranged the whole cell, and is left out.", "At a charge of +1, but for the move of the valence-band top to HSE06's, holes are bound hardly more deeply than in the perfect crystal, if at all, and may lie on the host. So that charge isn't counted. Whether a charge more positive than 0 is stable isn't known, since that turns on an energy that this method can't give.", "These numbers aren't settled, and are only for information. With the Fermi level at the valence-band top, the formation energy came out at 2.35 eV at a charge of +3, 1.97 eV at +2 and 1.98 eV at +1. Counted from the valence-band top, the runs put the level (+2/+1) at 0.01 eV and the level (+1/0) at 0.40 eV.", "N₂ and O₂ are taken as no richer than at 1000 K and 1 bar, and all else is at 0 K. With the Fermi level less than 0.80 eV below the conduction-band bottom its energy is below zero, so it would form until it had pushed the Fermi level back."]}, "run_times": {"this_property": ["Our DFT code, r²SCAN single point (16 atoms, 36 k-points): 9 s on 4 vCPUs (Intel Xeon).", "Our DFT code, HSE06 single point with band energies (16 atoms, 32 k-points, bands at 2 k-points): 55 s on 16 vCPUs (Intel Xeon).", "Our DFT code, r²SCAN single point with band energies (16 atoms, 72 k-points, bands at 4 k-points): 16 s on 4 vCPUs (Intel Xeon).", "Our DFT code, r²SCAN DFPT Γ-point phonons, permittivity and Born charges with their ground state (16 atoms, 36 k-points, further k-points of its own for the field's response): 52 s on 16 vCPUs (AMD EPYC).", "pydefect, finite-size charge corrections, 20 runs: 1 to 2 s each on 4 vCPUs (AMD EPYC), summing to 36 s.", "Its runs, timed or not, include those on the perfect crystal, and any on an element, but not those behind its hull of competing phases."]}}